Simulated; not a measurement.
{"formula": "Nb2V3B6", "space_group": "Cmmm", "property": "Bader charges", "method": {"name": "r²SCAN, with Bader's analysis of the density", "program": "our DFT code", "known_error": "In our tests on over 100 crystals, our DFT code's and VASP's mean charges of an element differed by 0.01 e in the median, and by about 0.3 e at most, in perchlorates, where our DFT code's match a calculation with all the electrons."}, "notes": ["Sites are numbered by element in the order of the structure's list, and are given only where an element's atoms differ by 0.05 e or more.", "A Bader charge is not an oxidation state: in a salt it's usually smaller, and in an alloy it also counts how the atoms share the space.", "Our own script averages the atoms' charges, and gives any maximum of the density on a bond between two like atoms of a non-metal or metalloid to those atoms.", "Electrons between the atoms, as in an electride, count as an atom's unless the density has a maximum there."], "structure": {"cell": {"a": 3.044, "b": 22.018, "c": 3.147}, "sites": [["Nb", "4i", 0, 0.3096, 0], ["V", "2c", 0.5, 0, 0.5], ["V", "4j", 0, 0.1104, 0.5], ["B", "4i", 0, 0.0392, 0], ["B", "4i", 0, 0.4194, 0], ["B", "4j", 0, 0.2275, 0.5]], "relaxed_in": "r²SCAN", "starting_structure": "a calculated one from the Open Quantum Materials Database"}, "values": {"mean_charges_e": {"Nb": 1.11, "V": 1.12, "B": -0.93}, "charges_of_unlike_sites_e": {"V1": 1.32, "V2": 1.02, "B1": -0.77, "B2": -0.97, "B3": -1.05}, "mean_basin_volumes_Å3": {"Nb": 12.4, "V": 9.1, "B": 8.9}}, "ground_state": {"method": "r²SCAN", "program": "our DFT code", "energy_above_hull_meV_per_atom": 61, "magnetic_order": "none"}, "run_times": {"this_property": ["Our DFT code, r²SCAN single point with Bader charges (11 atoms, 960 k-points): 38 s on 4 vCPUs (AMD EPYC)."]}}